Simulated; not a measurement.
{"material": "amorphous Al₀.₇Si₀.₃O₁.₆₅ on InAlAs₂", "family": "amorphous insulators on silicon, germanium and other cubic channels", "design": {"channel": "InAlAs2", "host": "Al", "guest": "Si", "share": 0.3, "nitrogen": 0}, "what": "one periodic stack of amorphous Al₀.₇Si₀.₃O₁.₆₅ and InAlAs₂(001), with two interfaces", "formula": "Al68In24As40O116Si19", "method": "A stack is periodic, with two abrupt interfaces on InAlAs₂(001), and has no native oxide, interlayer, hydrogen or fixed charge. Both of the channel's faces end in Al and In. The insulator has just enough extra anions to take the electrons of the faces' cut bonds. The channel is an unstrained, ordered cell of eight atoms, and not a random alloy. The insulator was melted and quenched between the faces by the learned potential PET-MAD, with every mass set to 25 u, under restraints that keep the channel whole, its back bonds free of anions, the anions apart and the film unpolarised. Then r²SCAN relaxed it for up to about eight steps at one k-point, with the channel's inner planes held, and lined up the two sides by the potentials at their atoms. The insulator's edges are medians over 6 cells of the glass alone, which PET-MAD quenched and r²SCAN relaxed. They are from PBE0 with 1/ε∞ of exact exchange, in one snapshot of PET-MAD's zero-point and 300 K vibrations. The channel's edges are HSE06's at r²SCAN's lattice, with the valence edge raised as spin–orbit coupling raises r²SCAN's. The code is our DFT code, but for the channel's lattice and spin–orbit shift and the glass's ε∞, which are VASP's.", "check_against_measurements": {"summary": "This method failed its check, against internal photoemission from one group on 12 channels and photoemission from seven groups on silicon. Between channels, a change in the insulator's conduction edge over the channel's valence edge was 0.68 eV off (root mean square), where 0.5 was allowed and predicting no change gives 0.70. A change of insulator was 0.69 eV off for electrons, against 0.64, and 0.87 for holes, against 0.92. Without silica, both were about twice as far off as predicting no change. Against internal photoemission, the conduction edges of insulators other than silica lay 0.5 eV too low on silicon, on average, and 0.5 eV too high on germanium. Barriers for holes were 0.7 eV too high on average, and Al₂O₃'s and HfO₂'s on silicon 0.9 to 2.3 eV too high. Nine of the alloy channels weren't compared, SiGe among them. The channel's gap, which the barrier for electrons subtracts, is unchecked, as are the density, the permittivity and the bonds.", "properties": {}}, "caveats": ["The potential feels no long-range field, and it sets where the ions near the interface end up, and so the interface's dipole. Melting eight pairs again in r²SCAN moved their mean barriers by up to 0.7 eV, and the standard errors leave that out.", "A stack has a gap if r²SCAN gives it over 0.3 eV at its one k-point. The others are averaged in, and the mean is unsound if they are the majority.", "By our own rule, a cell is partly crystallised if its cations' strongest Bragg peak is over half a perfect crystal's. Glassy ones have 0.15 to 0.4 of it, and some lie between.", "The hybrid's gaps of these glasses can miss those of real films by about 2 eV either way. Silica's is 9.9 eV against a measured 8.9 (Afanas'ev and Stesmans, 2000)."], "against_photoemission": "This very pair wasn't compared. In the check's Al₂O₃ on InAlAs₂, the insulator's conduction edge over the channel's valence edge is 0.50 eV below one group's measured value, and the barrier for holes is 1.56 eV above what follows from that group's gap of the insulator. This design may miss by another amount.", "this_stack": {"electron_barrier_ev": 3.149, "hole_barrier_ev": 3.357, "r2scan_gap_at_one_k_point_ev": 1.503}, "mean_of_all_stacks": {"electron_barrier_ev": 2.9, "hole_barrier_ev": 3.607, "percent_with_a_gap": 100.0}, "partly_crystallised": false, "strongest_bragg_peak_of_the_cations": 0.211, "mean_atom_of_the_channel_faces": {"bonds_to_insulator_anions": 2.25, "bonds_to_insulator_cations": 0.5, "bonds_along_the_face": 0.0, "share_with_under_four_bonds": 0.062}, "largest_force_left_ev_angstrom": 0.134, "quench_ps": 13.8, "structure_from_learned_potential": {"lattice_angstrom": [[11.771, 0.0, 0.0], [0.0, 11.771, 0.0], [0.0, 0.0, 33.432]], "sites_fractional": [["Al", 0.0356, 0.0394, 0.4315], ["In", 0.2601, 0.2766, 0.4402], ["Al", 0.0468, 0.526, 0.4554], ["In", 0.3096, 0.7989, 0.4362], ["Al", 0.507, 0.0231, 0.4358], ["In", 0.7284, 0.2438, 0.4272], ["Al", 0.4866, 0.5125, 0.4328], ["In", 0.7213, 0.7206, 0.4472], ["As", 0.1107, 0.3904, 0.4001], ["As", 0.3842, 0.14, 0.3941], ["As", 0.1263, 0.8781, 0.397], ["As", 0.3894, 0.6427, 0.3888], ["As", 0.6095, 0.39, 0.3909], ["As", 0.888, 0.1296, 0.3914], ["As", 0.619, 0.876, 0.3991], ["As", 0.8893, 0.6169, 0.4059], ["Al", 0.0053, 0.2592, 0.3523], ["In", 0.2541, 0.0062, 0.3511], ["Al", 0.9994, 0.7472, 0.3559], ["In", 0.2478, 0.5034, 0.3527], ["Al", 0.5013, 0.2546, 0.3501], ["In", 0.7515, 0.9967, 0.3514], ["Al", 0.5109, 0.7606, 0.3496], ["In", 0.7625, 0.5088, 0.3527], ["As", 0.1142, 0.125, 0.3081], ["As", 0.3858, 0.375, 0.3081], ["As", 0.1142, 0.625, 0.3081], ["As", 0.3858, 0.875, 0.3081], ["As", 0.6142, 0.125, 0.3081], ["As", 0.8858, 0.375, 0.3081], ["As", 0.6142, 0.625, 0.3081], ["As", 0.8858, 0.875, 0.3081], ["Al", 0.0, 0.0, 0.2641], ["In", 0.25, 0.25, 0.2641], ["Al", 0.0, 0.5, 0.2641], ["In", 0.25, 0.75, 0.2641], ["Al", 0.5, 0.0, 0.2641], ["In", 0.75, 0.25, 0.2641], ["Al", 0.5, 0.5, 0.2641], ["In", 0.75, 0.75, 0.2641], ["As", 0.1142, 0.375, 0.2201], ["As", 0.3858, 0.125, 0.2201], ["As", 0.1142, 0.875, 0.2201], ["As", 0.3858, 0.625, 0.2201], ["As", 0.6142, 0.375, 0.2201], ["As", 0.8858, 0.125, 0.2201], ["As", 0.6142, 0.875, 0.2201], ["As", 0.8858, 0.625, 0.2201], ["Al", 0.0, 0.25, 0.176], ["In", 0.25, 0.0, 0.176], ["Al", 0.0, 0.75, 0.176], ["In", 0.25, 0.5, 0.176], ["Al", 0.5, 0.25, 0.176], ["In", 0.75, 0.0, 0.176], ["Al", 0.5, 0.75, 0.176], ["In", 0.75, 0.5, 0.176], ["As", 0.1142, 0.125, 0.132], ["As", 0.3858, 0.375, 0.132], ["As", 0.1142, 0.625, 0.132], ["As", 0.3858, 0.875, 0.132], ["As", 0.6142, 0.125, 0.132], ["As", 0.8858, 0.375, 0.132], ["As", 0.6142, 0.625, 0.132], ["As", 0.8858, 0.875, 0.132], ["Al", 0.0022, 0.9971, 0.0886], ["In", 0.2557, 0.25, 0.0859], ["Al", 0.9996, 0.5014, 0.0872], ["In", 0.2507, 0.7506, 0.0865], ["Al", 0.4967, 0.0011, 0.0879], ["In", 0.7393, 0.263, 0.0887], ["Al", 0.4908, 0.5055, 0.0859], ["In", 0.7489, 0.7531, 0.088], ["As", 0.1237, 0.3849, 0.042], ["As", 0.3962, 0.1266, 0.0395], ["As", 0.12, 0.8796, 0.044], ["As", 0.3872, 0.6375, 0.0381], ["As", 0.6063, 0.3852, 0.0406], ["As", 0.8793, 0.13, 0.0511], ["As", 0.6083, 0.8769, 0.0452], ["As", 0.8846, 0.627, 0.0439], ["Al", 0.0104, 0.2364, 0.0085], ["In", 0.2426, 0.0201, 0.9956], ["Al", 0.9884, 0.7659, 0.9989], ["In", 0.2506, 0.5165, 0.9925], ["Al", 0.5325, 0.236, 0.9944], ["In", 0.7248, 0.0312, 0.0084], ["Al", 0.5157, 0.7597, 0.9904], ["In", 0.7141, 0.5467, 0.0001], ["O", 0.3786, 0.7542, 0.827], ["O", 0.6947, 0.2962, 0.5929], ["Al", 0.8465, 0.2586, 0.7745], ["O", 0.424, 0.9199, 0.5511], ["Al", 0.6759, 0.3628, 0.9078], ["O", 0.6427, 0.1582, 0.9724], ["Si", 0.643, 0.8992, 0.7101], ["O", 0.0005, 0.9268, 0.6865], ["O", 0.5499, 0.6367, 0.8537], ["O", 0.7266, 0.6105, 0.7815], ["O", 0.5267, 0.3134, 0.5068], ["O", 0.6633, 0.1466, 0.5313], ["O", 0.5405, 0.4237, 0.8945], ["Si", 0.2891, 0.776, 0.6371], ["O", 0.9559, 0.4857, 0.8413], ["Si", 0.199, 0.6803, 0.5036], ["O", 0.0193, 0.485, 0.5037], ["O", 0.311, 0.4712, 0.9389], ["Al", 0.2515, 0.6837, 0.8254], ["O", 0.2475, 0.9986, 0.5092], ["O", 0.09, 0.1821, 0.5316], ["O", 0.5267, 0.824, 0.6993], ["Al", 0.0114, 0.8051, 0.6568], ["O", 0.1725, 0.4116, 0.5737], ["Al", 0.4521, 0.916, 0.912], ["O", 0.9063, 0.2087, 0.6137], ["O", 0.1549, 0.7046, 0.7873], ["Al", 0.6541, 0.134, 0.7619], ["O", 0.219, 0.1739, 0.8055], ["O", 0.776, 0.5315, 0.6232], ["O", 0.1553, 0.7755, 0.6462], ["Al", 0.1538, 0.3671, 0.6277], ["O", 0.4478, 0.8507, 0.9585], ["Al", 0.6038, 0.5325, 0.7569], ["O", 0.1231, 0.0889, 0.8739], ["Al", 0.0789, 0.1951, 0.83], ["Al", 0.7138, 0.4014, 0.6278], ["O", 0.7826, 0.6823, 0.5614], ["Si", 0.0876, 0.6128, 0.7606], ["O", 0.5213, 0.6094, 0.6636], ["Al", 0.1952, 0.2725, 0.5514], ["O", 0.7342, 0.4646, 0.8697], ["Al", 0.4161, 0.9875, 0.5989], ["O", 0.9986, 0.9111, 0.8599], ["O", 0.7161, 0.4959, 0.7222], ["O", 0.1578, 0.0637, 0.661], ["Al", 0.6732, 0.3587, 0.7058], ["Al", 0.0223, 0.5388, 0.6422], ["Si", 0.3813, 0.984, 0.5126], ["O", 0.9359, 0.1357, 0.8499], ["O", 0.9587, 0.5119, 0.9385], ["Si", 0.976, 0.6478, 0.9337], ["O", 0.3779, 0.3532, 0.8011], ["O", 0.4059, 0.4722, 0.6123], ["O", 0.6969, 0.9203, 0.6652], ["Si", 0.5084, 0.7601, 0.8411], ["O", 0.4604, 0.2777, 0.9501], ["O", 0.9823, 0.6871, 0.8879], ["Al", 0.2994, 0.3215, 0.7032], ["O", 0.3207, 0.6854, 0.603], ["O", 0.58, 0.3977, 0.6597], ["Al", 0.2188, 0.0083, 0.906], ["O", 0.1049, 0.4861, 0.7838], ["O", 0.0117, 0.0123, 0.5882], ["O", 0.385, 0.4233, 0.4539], ["O", 0.7273, 0.2515, 0.7388], ["O", 0.5489, 0.6078, 0.4672], ["O", 0.3333, 0.718, 0.4952], ["O", 0.363, 0.2699, 0.8819], ["O", 0.7829, 0.3288, 0.6688], ["O", 0.3499, 0.2049, 0.7283], ["O", 0.076, 0.6829, 0.9655], ["Al", 0.0055, 0.1566, 0.5776], ["Si", 0.9015, 0.9355, 0.5876], ["O", 0.9349, 0.0447, 0.9211], ["O", 0.5378, 0.386, 0.738], ["O", 0.5491, 0.6773, 0.5495], ["Al", 0.4071, 0.1651, 0.9185], ["O", 0.8705, 0.1559, 0.546], ["O", 0.1752, 0.5192, 0.6426], ["O", 0.9529, 0.6301, 0.7542], ["O", 0.3611, 0.4631, 0.6891], ["O", 0.7136, 0.0278, 0.8679], ["O", 0.2885, 0.105, 0.9392], ["O", 0.6727, 0.8143, 0.5094], ["Al", 0.7755, 0.1787, 0.5887], ["O", 0.8687, 0.7128, 0.9567], ["O", 0.1468, 0.3318, 0.8467], ["O", 0.1399, 0.9433, 0.9443], ["Si", 0.0603, 0.0505, 0.6948], ["O", 0.9118, 0.8217, 0.6139], ["Al", 0.595, 0.5025, 0.8522], ["O", 0.5016, 0.6331, 0.741], ["O", 0.1607, 0.6219, 0.4613], ["Si", 0.5535, 0.1819, 0.5041], ["Al", 0.8368, 0.5378, 0.7509], ["O", 0.9361, 0.3078, 0.9728], ["O", 0.904, 0.3989, 0.7514], ["O", 0.3269, 0.9327, 0.8859], ["O", 0.7912, 0.8239, 0.8938], ["O", 0.7249, 0.8186, 0.7361], ["O", 0.339, 0.7045, 0.6824], ["Al", 0.7782, 0.1554, 0.8465], ["O", 0.3554, 0.8915, 0.6327], ["Si", 0.4794, 0.6964, 0.6988], ["O", 0.8005, 0.2651, 0.4811], ["O", 0.1262, 0.0643, 0.7375], ["O", 0.6541, 0.8354, 0.5914], ["Si", 0.6621, 0.9457, 0.6197], ["Al", 0.7259, 0.7615, 0.7833], ["O", 0.9885, 0.5638, 0.5896], ["O", 0.813, 0.813, 0.8221], ["O", 0.5558, 0.0256, 0.6134], ["Al", 0.6969, 0.8813, 0.856], ["Al", 0.0506, 0.3627, 0.7585], ["Si", 0.5031, 0.3346, 0.7825], ["Al", 0.7867, 0.9035, 0.5009], ["Al", 0.9101, 0.7943, 0.8621], ["O", 0.3304, 0.1092, 0.5958], ["O", 0.9712, 0.1607, 0.6923], ["O", 0.0141, 0.3865, 0.6504], ["Al", 0.0732, 0.5142, 0.5506], ["O", 0.1678, 0.3157, 0.7314], ["Al", 0.4068, 0.3859, 0.9165], ["Al", 0.9911, 0.8534, 0.5008], ["Si", 0.8903, 0.3945, 0.9413], ["O", 0.9225, 0.899, 0.9809], ["O", 0.5883, 0.1369, 0.4574], ["O", 0.551, 0.2094, 0.7898], ["O", 0.9509, 0.6606, 0.6568], ["O", 0.0788, 0.1172, 0.9897], ["Al", 0.4649, 0.6394, 0.5105], ["O", 0.8888, 0.8954, 0.5403], ["O", 0.4215, 0.9319, 0.4668], ["Al", 0.401, 0.3885, 0.5051], ["Al", 0.8141, 0.8528, 0.944], ["O", 0.2802, 0.3, 0.5092], ["Al", 0.0156, 0.0061, 0.9623], ["O", 0.8104, 0.3093, 0.8251], ["O", 0.1395, 0.1373, 0.4488], ["O", 0.0238, 0.9884, 0.4817], ["O", 0.5761, 0.446, 0.8042], ["O", 0.3964, 0.5173, 0.5321], ["O", 0.5477, 0.8475, 0.8779], ["Al", 0.6623, 0.0849, 0.9195], ["Si", 0.4704, 0.4829, 0.6543], ["O", 0.6194, 0.0183, 0.7323], ["Al", 0.1341, 0.08, 0.4978], ["O", 0.7173, 0.9652, 0.9494], ["Si", 0.8562, 0.4064, 0.8555], ["Si", 0.7883, 0.154, 0.5074], ["O", 0.148, 0.5899, 0.7183], ["O", 0.2099, 0.5697, 0.8527], ["Si", 0.6643, 0.7465, 0.5544], ["Al", 0.8574, 0.643, 0.6054], ["O", 0.7525, 0.4192, 0.9493], ["Al", 0.1056, 0.4758, 0.8383], ["O", 0.1326, 0.2263, 0.6001], ["O", 0.259, 0.2887, 0.6537], ["O", 0.4404, 0.1095, 0.5113], ["O", 0.8737, 0.8158, 0.4706], ["Si", 0.9918, 0.036, 0.8776], ["Al", 0.2901, 0.2823, 0.8344], ["Al", 0.9183, 0.2676, 0.6619], ["O", 0.8938, 0.3405, 0.8965], ["O", 0.7737, 0.1244, 0.7942], ["O", 0.1964, 0.6017, 0.5434], ["O", 0.6051, 0.8169, 0.8112], ["O", 0.7894, 0.0379, 0.482], ["Al", 0.2525, 0.5755, 0.6838], ["O", 0.0023, 0.2436, 0.7864], ["O", 0.7803, 0.0134, 0.5994], ["Al", 0.2215, 0.1681, 0.7516], ["O", 0.1123, 0.7827, 0.5112], ["Al", 0.2362, 0.1488, 0.632], ["Al", 0.3224, 0.5551, 0.579], ["O", 0.5117, 0.0604, 0.9131], ["O", 0.6973, 0.2208, 0.893], ["O", 0.6161, 0.6653, 0.974]]}, "structure_after_r2scan": {"lattice_angstrom": [[11.771, 0.0, 0.0], [0.0, 11.771, 0.0], [0.0, 0.0, 33.432]], "sites_fractional": [["Al", 0.0312, 0.0298, 0.4321], ["In", 0.2565, 0.2648, 0.4402], ["Al", 0.0427, 0.5114, 0.4563], ["In", 0.3015, 0.7859, 0.4392], ["Al", 0.4999, 0.0108, 0.4374], ["In", 0.721, 0.2338, 0.4293], ["Al", 0.4804, 0.5022, 0.4349], ["In", 0.716, 0.7063, 0.4486], ["As", 0.1083, 0.382, 0.4004], ["As", 0.3822, 0.1315, 0.3946], ["As", 0.1236, 0.8697, 0.3979], ["As", 0.3857, 0.6358, 0.3905], ["As", 0.606, 0.3826, 0.3926], ["As", 0.884, 0.1258, 0.3928], ["As", 0.6163, 0.8672, 0.4008], ["As", 0.8863, 0.6096, 0.4065], ["Al", 0.001, 0.2544, 0.3524], ["In", 0.2494, 0.0003, 0.3516], ["Al", 0.9955, 0.7435, 0.356], ["In", 0.2442, 0.4993, 0.3531], ["Al", 0.498, 0.25, 0.3505], ["In", 0.7475, 0.9922, 0.3525], ["Al", 0.5063, 0.7559, 0.3506], ["In", 0.7574, 0.5031, 0.3532], ["As", 0.1142, 0.125, 0.3081], ["As", 0.3858, 0.375, 0.3081], ["As", 0.1142, 0.625, 0.3081], ["As", 0.3858, 0.875, 0.3081], ["As", 0.6142, 0.125, 0.3081], ["As", 0.8858, 0.375, 0.3081], ["As", 0.6142, 0.625, 0.3081], ["As", 0.8858, 0.875, 0.3081], ["Al", 0.0, 0.0, 0.2641], ["In", 0.25, 0.25, 0.2641], ["Al", 0.0, 0.5, 0.2641], ["In", 0.25, 0.75, 0.2641], ["Al", 0.5, 0.0, 0.2641], ["In", 0.75, 0.25, 0.2641], ["Al", 0.5, 0.5, 0.2641], ["In", 0.75, 0.75, 0.2641], ["As", 0.1142, 0.375, 0.2201], ["As", 0.3858, 0.125, 0.2201], ["As", 0.1142, 0.875, 0.2201], ["As", 0.3858, 0.625, 0.2201], ["As", 0.6142, 0.375, 0.2201], ["As", 0.8858, 0.125, 0.2201], ["As", 0.6142, 0.875, 0.2201], ["As", 0.8858, 0.625, 0.2201], ["Al", 0.0, 0.25, 0.176], ["In", 0.25, 0.0, 0.176], ["Al", 0.0, 0.75, 0.176], ["In", 0.25, 0.5, 0.176], ["Al", 0.5, 0.25, 0.176], ["In", 0.75, 0.0, 0.176], ["Al", 0.5, 0.75, 0.176], ["In", 0.75, 0.5, 0.176], ["As", 0.1142, 0.125, 0.132], ["As", 0.3858, 0.375, 0.132], ["As", 0.1142, 0.625, 0.132], ["As", 0.3858, 0.875, 0.132], ["As", 0.6142, 0.125, 0.132], ["As", 0.8858, 0.375, 0.132], ["As", 0.6142, 0.625, 0.132], ["As", 0.8858, 0.875, 0.132], ["Al", 0.0022, 0.9941, 0.0887], ["In", 0.2543, 0.2504, 0.0858], ["Al", 0.004, 0.4942, 0.0879], ["In", 0.2561, 0.7455, 0.0862], ["Al", 0.4934, 0.0042, 0.0892], ["In", 0.7371, 0.265, 0.0874], ["Al", 0.4929, 0.5027, 0.0844], ["In", 0.7484, 0.7524, 0.0894], ["As", 0.1187, 0.3761, 0.0401], ["As", 0.3872, 0.1194, 0.0402], ["As", 0.1127, 0.8644, 0.0447], ["As", 0.3904, 0.6321, 0.0358], ["As", 0.6055, 0.3844, 0.0365], ["As", 0.8722, 0.1217, 0.0523], ["As", 0.6065, 0.8784, 0.049], ["As", 0.8842, 0.6211, 0.0479], ["Al", 0.005, 0.2181, 0.0089], ["In", 0.2297, 0.0042, 0.9975], ["Al", 0.9817, 0.7452, 0.9996], ["In", 0.2404, 0.515, 0.9914], ["Al", 0.5246, 0.2215, 0.9948], ["In", 0.7255, 0.0196, 0.0069], ["Al", 0.5216, 0.769, 0.9937], ["In", 0.7285, 0.5495, 0.9973], ["O", 0.3645, 0.7252, 0.8285], ["O", 0.6792, 0.2617, 0.5965], ["Al", 0.8344, 0.2272, 0.7754], ["O", 0.4168, 0.9, 0.5526], ["Al", 0.6708, 0.3369, 0.9092], ["O", 0.6337, 0.1427, 0.9722], ["Si", 0.635, 0.8695, 0.7125], ["O", 0.9919, 0.9, 0.6887], ["O", 0.5331, 0.6085, 0.8583], ["O", 0.7156, 0.5807, 0.7844], ["O", 0.522, 0.299, 0.5096], ["O", 0.6567, 0.127, 0.5328], ["O", 0.5333, 0.396, 0.8973], ["Si", 0.2802, 0.747, 0.639], ["O", 0.9417, 0.4621, 0.841], ["Si", 0.1911, 0.6666, 0.5063], ["O", 0.0154, 0.4631, 0.504], ["O", 0.3096, 0.4589, 0.9403], ["Al", 0.2378, 0.6549, 0.8259], ["O", 0.2407, 0.9892, 0.5126], ["O", 0.0809, 0.1722, 0.5319], ["O", 0.5209, 0.7927, 0.7005], ["Al", 0.0021, 0.7809, 0.6574], ["O", 0.175, 0.3959, 0.5754], ["Al", 0.4357, 0.8963, 0.9129], ["O", 0.9007, 0.1914, 0.6147], ["O", 0.1434, 0.6739, 0.7872], ["Al", 0.6409, 0.1045, 0.7638], ["O", 0.2067, 0.1448, 0.8081], ["O", 0.7583, 0.4984, 0.6233], ["O", 0.1466, 0.7463, 0.6491], ["Al", 0.1488, 0.3433, 0.63], ["O", 0.4378, 0.8402, 0.9608], ["Al", 0.5918, 0.5031, 0.7592], ["O", 0.1055, 0.0648, 0.8764], ["Al", 0.0649, 0.1659, 0.8318], ["Al", 0.6992, 0.3687, 0.63], ["O", 0.78, 0.6564, 0.5629], ["Si", 0.0746, 0.5817, 0.761], ["O", 0.5105, 0.5782, 0.6658], ["Al", 0.1897, 0.2576, 0.5518], ["O", 0.7232, 0.4389, 0.87], ["Al", 0.4102, 0.9601, 0.6017], ["O", 0.9711, 0.8914, 0.8699], ["O", 0.7041, 0.466, 0.7249], ["O", 0.1439, 0.0421, 0.6619], ["Al", 0.6618, 0.3292, 0.708], ["Al", 0.0166, 0.5138, 0.6443], ["Si", 0.3744, 0.9708, 0.5154], ["O", 0.9193, 0.1125, 0.8524], ["O", 0.9683, 0.4805, 0.9379], ["Si", 0.9726, 0.6179, 0.9351], ["O", 0.365, 0.3251, 0.8033], ["O", 0.3935, 0.4411, 0.6146], ["O", 0.6928, 0.8935, 0.6683], ["Si", 0.4934, 0.7312, 0.8436], ["O", 0.4425, 0.2546, 0.9521], ["O", 0.9742, 0.6635, 0.8902], ["Al", 0.2897, 0.2919, 0.7061], ["O", 0.3117, 0.6546, 0.6057], ["O", 0.5676, 0.3669, 0.6624], ["Al", 0.1996, 0.9813, 0.9083], ["O", 0.0921, 0.4556, 0.7844], ["O", 0.0084, 0.9983, 0.5881], ["O", 0.3806, 0.4095, 0.4556], ["O", 0.7143, 0.2206, 0.7402], ["O", 0.5397, 0.5949, 0.4705], ["O", 0.3259, 0.7026, 0.4985], ["O", 0.347, 0.2485, 0.8839], ["O", 0.7733, 0.3022, 0.6711], ["O", 0.3409, 0.1761, 0.7314], ["O", 0.0702, 0.6578, 0.9677], ["Al", 0.9986, 0.1417, 0.5777], ["Si", 0.8997, 0.9191, 0.5888], ["O", 0.9194, 0.0439, 0.9269], ["O", 0.5261, 0.357, 0.7405], ["O", 0.5456, 0.6567, 0.5526], ["Al", 0.3909, 0.1428, 0.9202], ["O", 0.8628, 0.1361, 0.5473], ["O", 0.1685, 0.4943, 0.644], ["O", 0.94, 0.5997, 0.7552], ["O", 0.3505, 0.4346, 0.6919], ["O", 0.6998, 0.9983, 0.8698], ["O", 0.2732, 0.079, 0.9407], ["O", 0.6702, 0.7932, 0.5119], ["Al", 0.7696, 0.1531, 0.5906], ["O", 0.8589, 0.6674, 0.9583], ["O", 0.1308, 0.3047, 0.848], ["O", 0.1185, 0.9193, 0.9462], ["Si", 0.0493, 0.0247, 0.6965], ["O", 0.9125, 0.8084, 0.6152], ["Al", 0.5827, 0.4758, 0.8544], ["O", 0.4904, 0.6042, 0.7432], ["O", 0.1535, 0.6092, 0.4637], ["Si", 0.5468, 0.1671, 0.5065], ["Al", 0.8246, 0.5071, 0.7532], ["O", 0.9299, 0.2835, 0.9723], ["O", 0.8922, 0.3681, 0.7525], ["O", 0.3082, 0.9061, 0.8882], ["O", 0.7653, 0.7851, 0.8986], ["O", 0.7151, 0.7901, 0.7397], ["O", 0.3296, 0.6763, 0.685], ["Al", 0.763, 0.127, 0.8479], ["O", 0.348, 0.8614, 0.6344], ["Si", 0.47, 0.6666, 0.7007], ["O", 0.7926, 0.2495, 0.4836], ["O", 0.1166, 0.0363, 0.7389], ["O", 0.6571, 0.8109, 0.5938], ["Si", 0.6599, 0.9202, 0.6225], ["Al", 0.7169, 0.7321, 0.7868], ["O", 0.9787, 0.5272, 0.5913], ["O", 0.8005, 0.7855, 0.8264], ["O", 0.55, 0.9952, 0.6168], ["Al", 0.6812, 0.8507, 0.8594], ["Al", 0.0381, 0.3309, 0.7596], ["Si", 0.4904, 0.3061, 0.7848], ["Al", 0.7804, 0.8867, 0.5025], ["Al", 0.8907, 0.7698, 0.8685], ["O", 0.3268, 0.0821, 0.6002], ["O", 0.9587, 0.1346, 0.6945], ["O", 0.0091, 0.3618, 0.6537], ["Al", 0.0662, 0.4929, 0.5511], ["O", 0.1581, 0.2849, 0.7341], ["Al", 0.3963, 0.3638, 0.9181], ["Al", 0.9862, 0.8422, 0.5015], ["Si", 0.8878, 0.3702, 0.9403], ["O", 0.9005, 0.8652, 0.9812], ["O", 0.5786, 0.125, 0.4596], ["O", 0.5404, 0.1818, 0.7927], ["O", 0.9378, 0.6347, 0.6554], ["O", 0.0648, 0.0904, 0.9932], ["Al", 0.4563, 0.6233, 0.5143], ["O", 0.8833, 0.8804, 0.5416], ["O", 0.413, 0.9222, 0.469], ["Al", 0.3958, 0.3729, 0.5066], ["Al", 0.7655, 0.7989, 0.9512], ["O", 0.2761, 0.2825, 0.5105], ["Al", 0.9942, 0.9796, 0.9653], ["O", 0.7963, 0.2831, 0.825], ["O", 0.1361, 0.1265, 0.4499], ["O", 0.0188, 0.9771, 0.4823], ["O", 0.5615, 0.4189, 0.8066], ["O", 0.3862, 0.4995, 0.5347], ["O", 0.5294, 0.8219, 0.8799], ["Al", 0.6487, 0.0589, 0.9203], ["Si", 0.4584, 0.4523, 0.6564], ["O", 0.6064, 0.9874, 0.735], ["Al", 0.1284, 0.069, 0.4986], ["O", 0.6998, 0.94, 0.9511], ["Si", 0.8434, 0.3803, 0.8548], ["Si", 0.7803, 0.136, 0.5086], ["O", 0.1334, 0.5578, 0.7185], ["O", 0.1948, 0.5422, 0.8535], ["Si", 0.6625, 0.7233, 0.5563], ["Al", 0.8459, 0.6026, 0.6059], ["O", 0.7517, 0.4032, 0.9486], ["Al", 0.091, 0.4483, 0.8388], ["O", 0.1289, 0.208, 0.6004], ["O", 0.2499, 0.2617, 0.6565], ["O", 0.4351, 0.0951, 0.516], ["O", 0.8687, 0.8012, 0.4721], ["Si", 0.9717, 0.02, 0.8836], ["Al", 0.2748, 0.2562, 0.8362], ["Al", 0.9103, 0.244, 0.6639], ["O", 0.8839, 0.3156, 0.8958], ["O", 0.7611, 0.0949, 0.7959], ["O", 0.1836, 0.5862, 0.5455], ["O", 0.5937, 0.7838, 0.8144], ["O", 0.7812, 0.0205, 0.483], ["Al", 0.2435, 0.5478, 0.6858], ["O", 0.9895, 0.2123, 0.7877], ["O", 0.7758, 0.9931, 0.6022], ["Al", 0.2117, 0.1385, 0.7541], ["O", 0.1067, 0.7714, 0.5131], ["Al", 0.2266, 0.124, 0.6333], ["Al", 0.3073, 0.5244, 0.5814], ["O", 0.4966, 0.0397, 0.9136], ["O", 0.6876, 0.1944, 0.8937], ["O", 0.6529, 0.7097, 0.9767]]}, "definitions": "The barrier for holes is the channel's valence edge less the insulator's, and that for electrons is the insulator's conduction edge less the channel's. By our own rule, the glass's valence edge passes over one filled level for every 20 anions, which in oxides usually puts it 0.2 to 0.7 eV under the highest, and with nitrogen can put it further. Its conduction edge passes over up to as many empty levels that are spread over fewer than ten atoms.", "run_times": ["r²SCAN and HSE06 on the channel's crystal in our DFT code (8 atoms): 322 s on 16 vCPUs (Intel Xeon).", "melt, quench and vibrations of the glass with PET-MAD, 6 runs (122 atoms): 1,939 to 2,261 s each on 4 vCPUs (AMD EPYC, Intel Xeon).", "r²SCAN relaxation of the glass in our DFT code, 6 runs (122 atoms): 97 to 336 s each on 16 vCPUs (AMD EPYC, Intel Xeon).", "levels of the glass in our DFT code, once with HSE06 and twice with dielectric-dependent PBE0, 6 runs (122 atoms): 254 to 381 s each on 16 vCPUs (Intel Xeon).", "melt and quench of the insulator on the channel with PET-MAD, 10 runs (267 atoms): 872 to 1,167 s each on 16 vCPUs (AMD EPYC, Intel Xeon).", "r²SCAN relaxation of the stack in our DFT code, 10 runs (267 atoms): 198 to 991 s each on 16 vCPUs (AMD EPYC, Intel Xeon)."]}